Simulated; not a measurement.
{"material": "amorphous Ta₀.₉Nb₀.₁O₂.₅ on 4H-SiC", "family": "amorphous insulators on GaN and silicon carbide", "design": {"channel": "4H-SiC", "host": "Ta", "guest": "Nb", "share": 0.1, "nitrogen": 0}, "what": "one cell of amorphous Ta₀.₉Nb₀.₁O₂.₅", "formula": "Nb3Ta25O70", "method": "Quenched from the melt with the learned potential PET-MAD, which also gave the vibrations, and relaxed with its cell in r²SCAN (our DFT code). The gap with vibrations is from one snapshot, so its difference from the gap at rest is noisy. A gap is at Γ. It passes over one filled level for every 20 anions, and up to as many empty ones that are spread over fewer than ten atoms. The optical permittivity is from r²SCAN in VASP.", "check_against_measurements": {"summary": "Barriers for holes were compared with 18 photoemission values from three groups, mostly of simple oxides on GaN. A change of insulator within one group's values was 0.63 eV off, against 1.03 eV for predicting no change, but among the metal oxides alone it was hardly better than predicting no change. Barriers for electrons failed the same check (1.6 eV off, no better than no change), and oxynitrides, the interface's own dipole and the other properties are unchecked.", "properties": {"barrier for holes": {"bar": "missed, with an error in a change of 0.63 eV, where 0.5 was allowed and predicting no change gives 1.03", "least_change_taken_as_resolved": "0.65 eV"}}, "failed": {"barrier for electrons": "an error in a change of 1.63 eV, against a bar of 0.50 and 1.60 for predicting no change"}}, "known_limit": "Against 12 measured cases on GaN and SiC, ten of this method's conduction edges were within about 0.8 eV, as often high as low. MgO's was about 3 eV too low, and that of an oxide of Al and Ti 1.5 eV too high. So a change in the barrier for electrons between insulators was no better than predicting none.", "caveats": ["By our own rule, a cell is partly crystallised if its cations' strongest Bragg peak is over half a perfect crystal's. Glassy ones have 0.15 to 0.4 of it, and some lie between.", "The hybrid's gaps of these glasses can miss those of real films by about 2 eV either way. Silica's is 9.9 eV against a measured 8.9 (Afanas'ev and Stesmans, 2000), and MgO's barriers on GaN are 2.3 eV for holes and 0.1 for electrons, against a measured 1.2 and 2.8 (Supardan and colleagues, 2019)."], "quench_ps": 14.7, "partly_crystallised": false, "density_g_cm3": 6.263, "optical_permittivity_zz": 3.9, "gap_ev": {"r2scan": 3.993, "hse06": 5.055, "dielectric_dependent_pbe0": 5.883, "dielectric_dependent_pbe0_with_vibrations": 5.577}, "cations": {"Nb": {"anions_around": 4.667, "median_bond_angstrom": 1.899}, "Ta": {"anions_around": 5.32, "median_bond_angstrom": 1.944}}, "largest_force_left_ev_angstrom": 0.034, "structure_from_learned_potential": {"lattice_angstrom": [[11.602, 0.0, 0.0], [0.0, 11.602, 0.0], [0.0, 0.0, 11.602]], "sites_fractional": [["O", 0.3152, 0.8038, 0.0062], ["O", 0.3681, 0.0577, 0.4276], ["O", 0.152, 0.3171, 0.8525], ["O", 0.2318, 0.2326, 0.0609], ["Ta", 0.8328, 0.5642, 0.3685], ["O", 0.1009, 0.0531, 0.4715], ["O", 0.722, 0.5905, 0.7562], ["Ta", 0.129, 0.4538, 0.364], ["O", 0.645, 0.1056, 0.82], ["O", 0.9957, 0.1675, 0.1505], ["Ta", 0.6843, 0.3085, 0.4411], ["O", 0.3891, 0.5313, 0.2452], ["O", 0.0617, 0.1095, 0.9361], ["O", 0.5855, 0.7454, 0.6796], ["O", 0.6745, 0.2418, 0.2914], ["Ta", 0.6451, 0.8123, 0.3119], ["Ta", 0.7262, 0.865, 0.0145], ["Ta", 0.3549, 0.9391, 0.3199], ["O", 0.2656, 0.8119, 0.3725], ["Ta", 0.5306, 0.2, 0.8987], ["O", 0.5924, 0.3048, 0.0027], ["O", 0.2185, 0.0253, 0.2757], ["O", 0.7683, 0.1723, 0.0835], ["Nb", 0.8117, 0.5641, 0.0622], ["O", 0.3279, 0.8233, 0.6022], ["O", 0.6994, 0.9511, 0.4014], ["O", 0.0789, 0.402, 0.5146], ["O", 0.1795, 0.4311, 0.2084], ["O", 0.4063, 0.5939, 0.0106], ["O", 0.7641, 0.8639, 0.6025], ["O", 0.1198, 0.2643, 0.3268], ["O", 0.8005, 0.3586, 0.7055], ["Ta", 0.4161, 0.9425, 0.0051], ["O", 0.7161, 0.8762, 0.1815], ["O", 0.7258, 0.8616, 0.8406], ["O", 0.2556, 0.5663, 0.6199], ["O", 0.9165, 0.7422, 0.7417], ["O", 0.8077, 0.4027, 0.1219], ["O", 0.8, 0.0851, 0.6483], ["O", 0.862, 0.2017, 0.878], ["Ta", 0.105, 0.1197, 0.622], ["Ta", 0.5069, 0.5653, 0.1342], ["Nb", 0.4156, 0.3767, 0.3061], ["O", 0.499, 0.8551, 0.3648], ["O", 0.2097, 0.1005, 0.7474], ["O", 0.8387, 0.3099, 0.4865], ["O", 0.5409, 0.3989, 0.188], ["O", 0.1638, 0.7664, 0.8255], ["Ta", 0.944, 0.3952, 0.5993], ["Ta", 0.22, 0.1439, 0.3923], ["O", 0.6444, 0.171, 0.5202], ["O", 0.7905, 0.7227, 0.0064], ["O", 0.2243, 0.2078, 0.5482], ["O", 0.993, 0.2318, 0.6478], ["O", 0.4843, 0.4761, 0.6855], ["O", 0.1802, 0.5548, 0.918], ["O", 0.4149, 0.9468, 0.1692], ["Ta", 0.1164, 0.2866, 0.1496], ["Ta", 0.0591, 0.8102, 0.7131], ["O", 0.2863, 0.0333, 0.9696], ["O", 0.3788, 0.2262, 0.8594], ["O", 0.6655, 0.4451, 0.551], ["Nb", 0.3801, 0.4993, 0.5586], ["O", 0.3917, 0.7021, 0.7895], ["O", 0.5696, 0.6908, 0.2139], ["O", 0.4102, 0.6328, 0.4815], ["O", 0.0323, 0.3637, 0.0353], ["Ta", 0.251, 0.7124, 0.4976], ["O", 0.3405, 0.2409, 0.2864], ["O", 0.7413, 0.7057, 0.3913], ["O", 0.7247, 0.458, 0.3402], ["O", 0.4372, 0.9281, 0.8293], ["O", 0.5665, 0.8555, 0.0054], ["O", 0.882, 0.5357, 0.5255], ["Ta", 0.0639, 0.4475, 0.892], ["O", 0.9766, 0.4872, 0.3244], ["Ta", 0.2187, 0.1647, 0.8958], ["O", 0.8525, 0.6211, 0.2055], ["Ta", 0.4565, 0.8408, 0.6991], ["O", 0.5101, 0.0833, 0.0058], ["O", 0.5442, 0.96, 0.6123], ["O", 0.298, 0.4183, 0.4329], ["O", 0.8576, 0.9713, 0.0081], ["O", 0.5117, 0.3664, 0.4335], ["Ta", 0.6838, 0.0056, 0.5506], ["Ta", 0.9197, 0.1197, 0.0148], ["Ta", 0.2952, 0.6795, 0.9105], ["Ta", 0.7631, 0.1998, 0.7545], ["O", 0.1068, 0.7521, 0.5723], ["Ta", 0.7472, 0.76, 0.7241], ["O", 0.0434, 0.9659, 0.6869], ["O", 0.6153, 0.3061, 0.7765], ["O", 0.1714, 0.6061, 0.3986], ["O", 0.6483, 0.5435, 0.0436], ["Ta", 0.6903, 0.2995, 0.1377], ["O", 0.0028, 0.4621, 0.74], ["Ta", 0.6492, 0.4556, 0.7043], ["O", 0.9227, 0.5321, 0.9518]]}, "structure_after_r2scan": {"lattice_angstrom": [[11.352, -0.243, -0.238], [-0.243, 11.507, -0.019], [-0.238, -0.019, 12.031]], "sites_fractional": [["O", 0.3138, 0.8036, 0.0018], ["O", 0.3677, 0.075, 0.4085], ["O", 0.1493, 0.3199, 0.8536], ["O", 0.2446, 0.2488, 0.0459], ["Ta", 0.8269, 0.5698, 0.3757], ["O", 0.0862, 0.0513, 0.4687], ["O", 0.7206, 0.5798, 0.7398], ["Ta", 0.1198, 0.4468, 0.3637], ["O", 0.6518, 0.1071, 0.8377], ["O", 0.0266, 0.1477, 0.1503], ["Ta", 0.6856, 0.2937, 0.431], ["O", 0.397, 0.5316, 0.2482], ["O", 0.0655, 0.1082, 0.9286], ["O", 0.5782, 0.7424, 0.691], ["O", 0.6898, 0.2352, 0.2829], ["Ta", 0.652, 0.8205, 0.3083], ["Ta", 0.737, 0.8752, 0.0228], ["Ta", 0.3515, 0.948, 0.3124], ["O", 0.2684, 0.8224, 0.385], ["Ta", 0.5392, 0.205, 0.9066], ["O", 0.6089, 0.3197, 0.9979], ["O", 0.1998, 0.0164, 0.2793], ["O", 0.7875, 0.1957, 0.0805], ["Nb", 0.8211, 0.577, 0.079], ["O", 0.3165, 0.821, 0.6171], ["O", 0.7106, 0.9444, 0.4136], ["O", 0.083, 0.4068, 0.5172], ["O", 0.164, 0.4351, 0.2083], ["O", 0.4034, 0.5919, 0.0152], ["O", 0.76, 0.8595, 0.6164], ["O", 0.1085, 0.2654, 0.3317], ["O", 0.7949, 0.3504, 0.6879], ["Ta", 0.4162, 0.9484, 0.006], ["O", 0.7287, 0.8846, 0.1863], ["O", 0.7314, 0.8413, 0.8561], ["O", 0.2441, 0.566, 0.6177], ["O", 0.9188, 0.7393, 0.7384], ["O", 0.816, 0.4173, 0.1461], ["O", 0.7947, 0.0839, 0.6602], ["O", 0.8762, 0.2261, 0.8744], ["Ta", 0.1064, 0.1196, 0.6185], ["Ta", 0.5082, 0.565, 0.1346], ["Nb", 0.4068, 0.3714, 0.2922], ["O", 0.5013, 0.869, 0.3441], ["O", 0.2122, 0.1143, 0.7439], ["O", 0.8435, 0.3094, 0.483], ["O", 0.5347, 0.3939, 0.1788], ["O", 0.1671, 0.7582, 0.8163], ["Ta", 0.9461, 0.3964, 0.5972], ["Ta", 0.2022, 0.1381, 0.3896], ["O", 0.647, 0.1566, 0.5085], ["O", 0.8137, 0.7365, 0.0294], ["O", 0.2287, 0.2012, 0.5404], ["O", 0.999, 0.2321, 0.6423], ["O", 0.4755, 0.4671, 0.6778], ["O", 0.1687, 0.5495, 0.9244], ["O", 0.395, 0.9575, 0.1624], ["Ta", 0.1394, 0.2792, 0.1517], ["Ta", 0.064, 0.8034, 0.7025], ["O", 0.2881, 0.0369, 0.9607], ["O", 0.3863, 0.2335, 0.8611], ["O", 0.6432, 0.4206, 0.5392], ["Nb", 0.3659, 0.5004, 0.5593], ["O", 0.3915, 0.6971, 0.7992], ["O", 0.5719, 0.6962, 0.2108], ["O", 0.4057, 0.6387, 0.4921], ["O", 0.0252, 0.3271, 0.0314], ["Ta", 0.246, 0.7154, 0.4976], ["O", 0.3022, 0.2466, 0.2544], ["O", 0.7354, 0.7077, 0.3935], ["O", 0.7148, 0.4596, 0.3458], ["O", 0.4403, 0.931, 0.8352], ["O", 0.5721, 0.8706, 0.0134], ["O", 0.8809, 0.5356, 0.5282], ["Ta", 0.0494, 0.4364, 0.8967], ["O", 0.9677, 0.485, 0.3345], ["Ta", 0.2225, 0.1721, 0.8919], ["O", 0.8577, 0.6311, 0.2234], ["Ta", 0.452, 0.8391, 0.7116], ["O", 0.5135, 0.0953, 0.0164], ["O", 0.5402, 0.9528, 0.6158], ["O", 0.3058, 0.4145, 0.4256], ["O", 0.8536, 0.9963, 0.0045], ["O", 0.5114, 0.3196, 0.3941], ["Ta", 0.684, 0.997, 0.5569], ["Ta", 0.9365, 0.1447, 0.0144], ["Ta", 0.2905, 0.6758, 0.9115], ["Ta", 0.7647, 0.201, 0.7615], ["O", 0.096, 0.7426, 0.5633], ["Ta", 0.7451, 0.7527, 0.7325], ["O", 0.0521, 0.9606, 0.6763], ["O", 0.6154, 0.3021, 0.7754], ["O", 0.1764, 0.6014, 0.3969], ["O", 0.6562, 0.5519, 0.0548], ["Ta", 0.6976, 0.3077, 0.1403], ["O", 0.9943, 0.4563, 0.7464], ["Ta", 0.643, 0.442, 0.6885], ["O", 0.9237, 0.5246, 0.9718]]}, "run_times": ["r²SCAN and HSE06 on the channel's crystal in our DFT code (8 atoms): 8 s on 16 vCPUs (Intel Xeon).", "melt, quench and vibrations of the glass with PET-MAD, 6 runs (98 atoms): 965 to 2,458 s each on 4 vCPUs (AMD EPYC, Intel Xeon).", "r²SCAN relaxation of the glass in our DFT code, 6 runs (98 atoms): 195 to 579 s each on 16 vCPUs (AMD EPYC, Intel Xeon).", "levels of the glass in our DFT code, once with HSE06 and twice with dielectric-dependent PBE0, 6 runs (98 atoms): 255 to 442 s each on 16 vCPUs (AMD EPYC, Intel Xeon).", "melt and quench of the insulator on the channel with PET-MAD, 10 runs (271 atoms): 1,067 to 1,837 s each on 16 vCPUs (AMD EPYC).", "r²SCAN relaxation of the stack in our DFT code, 10 runs (367 atoms): 214 to 803 s each on 16 vCPUs (AMD EPYC, Intel Xeon)."]}